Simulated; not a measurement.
{"formula": "Sc3B4", "space_group": "Immm", "property": "Bader charges", "method": {"name": "r²SCAN, with Bader's analysis of the density", "program": "our DFT code", "known_error": "In our tests on over 100 crystals, our DFT code's and VASP's mean charges of an element differed by 0.01 e in the median, and by about 0.3 e at most, in perchlorates, where our DFT code's match a calculation with all the electrons."}, "notes": ["Sites are numbered by element in the order of the structure's list, and are given only where an element's atoms differ by 0.05 e or more.", "A Bader charge is not an oxidation state: in a salt it's usually smaller, and in an alloy it also counts how the atoms share the space.", "Our own script averages the atoms' charges, and gives any maximum of the density on a bond between two like atoms of a non-metal or metalloid to those atoms.", "Electrons between the atoms, as in an electride, count as an atom's unless the density has a maximum there.", "The remaining notes are on the crystal's structure and ground state.", "r²SCAN can give a metal moments that are too large, or that the real one lacks, and can choose the wrong order."], "structure": {"cell": {"a": 3.168, "b": 3.538, "c": 14.931}, "sites": [["Sc", "2a", 0, 0, 0], ["Sc", "4j", 0.5, 0, 0.1793], ["B", "4i", 0, 0, 0.4391], ["B", "4j", 0.5, 0, 0.3792]], "relaxed_in": "r²SCAN", "starting_structure": "a calculated one from the Alexandria database"}, "values": {"mean_charges_e": {"Sc": 1.49, "B": -1.12}, "charges_of_unlike_sites_e": {"Sc1": 1.6, "Sc2": 1.44, "B1": -0.8, "B2": -1.44}, "mean_basin_volumes_Å3": {"Sc": 10.8, "B": 12.8}}, "ground_state": {"method": "r²SCAN", "program": "our DFT code", "energy_above_hull_meV_per_atom": 67, "magnetic_order": "ferromagnetic"}, "run_times": {"this_property": ["Our DFT code, r²SCAN single point with Bader charges, 2 runs (7 atoms, 1,024 k-points, spin-polarised): 19 s each on 16 vCPUs (AMD EPYC)."]}}